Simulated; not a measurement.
{"formula": "Tl2Zn(SO4)2·6H2O", "space_group": "P2_1/c", "property": "elastic stiffness", "method": {"name": "r²SCAN, from the stresses under strains of about 1% with the atoms relaxed, at 0 K", "program": "dft", "known_error": "In our tests of r²SCAN on semiconductors and insulators without moments, the bulk modulus was typically 6% from the measured one (167 crystals), and the shear modulus 4%, mostly too high (57)."}, "notes": ["The constants are the independent ones, in Voigt's notation, with x along a and y in the plane of a and b.", "The first three moduli are a polycrystal's, as Hill's means of Reuss's and Voigt's bounds, and they give the sound speeds and the Debye temperature. The hydrostatic bulk modulus is a single crystal's, in the limit of zero pressure. The minimum conductivity is Cahill's estimate of what vibrations alone would carry in the same solid fully disordered, at high temperature, and isn't the crystal's.", "An elastically stable crystal can still have unstable vibrations.", "The values leave out spin–orbit coupling.", "The remaining notes are on the crystal's structure and ground state.", "The gap in r²SCAN is typically 20 to 30% too narrow, by our tests.", "With spin–orbit coupling a gap in r²SCAN is usually too narrow, so it needn't be nearer the real one than the gap without."], "caution": "The crystal's structure or ground state is in some doubt; see the notes after the results.", "structure": {"cell": {"a": 6.227, "b": 12.331, "c": 9.133, "beta": 105.96}, "sites": [["Tl", "4e", 0.3492, 0.1498, 0.6334], ["Zn", "2a", 0, 0, 0], ["H", "4e", 0.0048, 0.6886, 0.6472], ["H", "4e", 0.0711, 0.5982, 0.7729], ["H", "4e", 0.0917, 0.1253, 0.2483], ["H", "4e", 0.3209, 0.0925, 0.216], ["H", "4e", 0.3219, 0.6441, 0.5254], ["H", "4e", 0.3392, 0.5585, 0.4036], ["S", "4e", 0.2661, 0.6345, 0.0929], ["O", "4e", 0.0274, 0.1136, 0.8295], ["O", "4e", 0.0526, 0.6734, 0.1179], ["O", "4e", 0.1646, 0.1122, 0.1677], ["O", "4e", 0.2226, 0.5673, 0.9539], ["O", "4e", 0.3002, 0.5666, 0.4999], ["O", "4e", 0.3889, 0.5671, 0.225], ["O", "4e", 0.4077, 0.7289, 0.0805]], "relaxed_in": "r²SCAN", "starting_structure": "a calculated one from the Materials Project"}, "values": {"bulk_modulus_GPa": 28.6, "shear_modulus_GPa": 9.5, "young_modulus_GPa": 25.7, "poisson_ratio": 0.35, "elastically_stable": true, "elastic_constants_GPa": {"C11": 40.5, "C12": 22.3, "C13": 24.6, "C22": 48.9, "C23": 16.3, "C33": 45.0, "C44": 8.9, "C55": 13.4, "C66": 5.7, "C15": -6.8, "C25": 0.4, "C35": -2.4, "C46": 0.4}, "density_g_per_cm3": 3.81, "hydrostatic_bulk_modulus_GPa": 28.3, "bulk_modulus_bounds_GPa": [28.3, 29.0], "shear_modulus_bounds_GPa": [8.7, 10.3], "universal_anisotropy_index": 0.98, "bulk_over_shear_modulus": 3.01, "young_moduli_along_x_y_z_GPa": [20.3, 35.1, 29.7], "linear_compressibilities_along_x_y_z_per_TPa": [13.3, 10.4, 11.6], "longitudinal_sound_speed_km_per_s": 3.29, "transverse_sound_speed_km_per_s": 1.58, "mean_sound_speed_km_per_s": 1.78, "debye_temperature_K": 239, "minimum_lattice_thermal_conductivity_W_per_m_K": 0.73}, "ground_state": {"method": "r²SCAN", "program": "dft", "energy_above_hull_meV_per_atom": 0, "magnetic_order": "none"}, "notes_on_the_results": {"notes": ["The remaining notes are on the crystal's structure and ground state.", "The ground state's band edges weren't searched for again with spin–orbit coupling, so its gap with that may be too wide."]}, "run_times": {"this_property": ["r²SCAN relaxation in a fixed cell for the elastic constants, 9 runs (62 atoms, 36 k-points): from 19 s (1 step) to 93 s (7 steps) on 16 vCPUs, summing to 8.5 min."]}}